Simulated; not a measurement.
{"formula": "Y2PtGa", "space_group": "P4/mmm", "property": "electric field gradients and quadrupole couplings", "method": {"name": "r²SCAN", "program": "dft", "known_error": "These runs use's own PAW data, which differ from the ground state's."}, "notes": ["The gradients are for atoms at rest. Vzz is the tensor's principal value of largest size. A coupling is the size of eQVzz/h, for the isotope's tabulated quadrupole moment Q (Stone, IAEA, INDC(NDS)-0833, 2021).", "Spin–orbit coupling is left out, which can move the gradients at and beside Pt. In our tests it moved some heavy elements' by next to nothing, and Bi's in Bi₂Se₃ by over half.", "We haven't compared a gradient at Pt with measurement, so the known error doesn't cover it."], "caution": "Some of these results are doubtful; see the notes after them.", "structure": {"cell": {"a": 4.943, "c": 3.585}, "sites": [["Y", "2e", 0, 0.5, 0.5], ["Pt", "1a", 0, 0, 0], ["Ga", "1c", 0.5, 0.5, 0]], "relaxed_in": "r²SCAN", "starting_structure": "a calculated one from the Alexandria database"}, "values": {"sites": {"Y": {"Vzz_1e21_V_per_m2": 3.91, "asymmetry": 0.63}, "Pt": {"Vzz_1e21_V_per_m2": 8.63, "asymmetry": 0.0, "Vzz_axis": "along c"}, "Ga": {"Vzz_1e21_V_per_m2": -1.59, "asymmetry": 0.0, "isotope": "69Ga", "quadrupole_coupling_size_MHz": 6.58, "highest_NQR_line_MHz": 3.29}}}, "ground_state": {"method": "r²SCAN", "program": "dft", "energy_above_hull_meV_per_atom": 108, "magnetic_order": "none"}, "notes_on_the_results": {"notes": ["By Löwdin's projections in the DFT code, Pt's d orbitals hold 9.02 electrons, and dxy + dx²−y² − (dxz + dyz)/2 − dz² is −0.01, with z along the axis of Vzz. These counts move charge from anions to cations, so they compare only between sites with like neighbours, and to about 0.03 electron. A positive imbalance makes Vzz more positive, but uneven p orbitals, which aren't counted, often outweigh it.", "The gradient at Pt is what is left of large parts that cancel.", "At Y and Ga, a coarser mesh of k-points may change the gradient by up to a quarter, or by 0.04 × 10²¹ V/m² where it is small.", "The remaining notes are on the crystal's structure and ground state.", "Another structure of this formula, one from Alexandria in space group P2_1/m, lies 80 meV per atom below the crystal."]}, "run_times": {"this_property": ["r²SCAN single point with electric field gradients (4 atoms, 11,552 k-points): 42 s on 4 vCPUs (Intel Xeon).", "r²SCAN single point with electric field gradients on a coarser k-mesh as a check (4 atoms, 4,320 k-points): 22 s on 4 vCPUs (Intel Xeon).", "r²SCAN single point (4 atoms, 2,420 k-points): 24 s on 4 vCPUs (Intel Xeon).", "Together these used 5.9 vCPU-minutes."]}}